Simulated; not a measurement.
{"formula": "Cu2CdSiTe2Se2", "space_group": "Fmm2", "property": "surface energy and band edges", "of": {"face": "(0 0 1)", "terminations": ["half a plane of Cu, with 2 Se at 1.18 Å beneath it as cut", "half a plane of Cu, with 2 Te at 1.45 Å beneath it as cut"]}, "method": {"name": "r²SCAN+rVV10 on a slab", "program": "dft"}, "notes": ["The cut leaves half of one plane on each side, and a face that ends in a whole plane can have very different values.", "The cut breaks 5.7 Cu–Se (2.42 Å) and 5.7 Cu–Te (2.55 Å) bonds per nm², for the two new faces together.", "The slab's two sides differ, so its energy and stress are their means, and any pair of numbers is in the order of the terminations.", "The slab is bare and stoichiometric. A learned potential (PET-OMat) chose its cut.", "The values leave out spin–orbit coupling.", "The remaining notes are on the crystal's structure and ground state.", "r²SCAN+rVV10 puts Cu's and Ag's filled d levels too high, so such a compound's gap is typically 0.6 to 1.1 eV too narrow, and can close."], "caution": "Some of these results are doubtful; see the notes after them.", "structure": {"cell": {"a": 8.347, "b": 8.419, "c": 11.27}, "sites": [["Cu", "8b", 0.25, 0.25, 0], ["Cd", "4a", 0, 0, 0.2271], ["Si", "4a", 0, 0, 0.7296], ["Te", "8c", 0, 0.2308, 0.8715], ["Se", "8d", 0.2215, 0, 0.6047]], "relaxed_in": "r²SCAN+rVV10", "starting_structure": "a calculated one from the Open Quantum Materials Database", "slab": {"atoms": 32, "thickness_A": 22.5, "surface_cell": {"a": 5.93, "b": 5.93, "gamma": 90.5}}}, "values": {"mean_surface_energy_J_per_m2": null, "ionisation_energy_eV": null, "electron_affinity_eV": null}, "ground_state": {"method": "r²SCAN+rVV10", "program": "dft", "energy_above_hull_meV_per_atom": 32, "magnetic_order": "none"}, "notes_on_the_results": {"notes": ["As cut, the slab has an electric field inside, from a polar cut or from charge that passes between its sides, and it wasn't relaxed. Another termination of this face needn't have one. Such a field tilts a slab's levels, and makes its energy depend on its thickness. So its figures are unreliable, and none is given as a value."], "on_the_method": {"known_error": "None applies, since it gives no value."}}, "run_times": {"this_property": ["The learned potential PET-OMat, first guess at the structure, which DFT may not use (8 atoms): 11 s on 4 vCPUs (AMD EPYC).", "The learned potential PET-OMat, screening and relaxations of candidate slabs, 4 runs (at most 128 atoms): from 43 s (1 face) to 5.2 min (13 faces) on 16 vCPUs (AMD EPYC), summing to 9.0 min.", "r²SCAN+rVV10 single point, 19 runs: from 23 s (8 atoms, 1,024 k-points) to 9.8 min (96 atoms, 25 k-points, cell with vacuum) on 16 vCPUs (Intel Xeon), summing to 46 min.", "r²SCAN+rVV10 single point, 6 runs: from 22 s (8 atoms, 128 k-points) to 1.7 min (16 atoms, 84 k-points) on 4 vCPUs, summing to 5.3 min.", "r²SCAN+rVV10 relaxation in a fixed cell, 6 runs (cell with vacuum): from 68 s (24 atoms, 16 k-points, 6 steps) to 6.0 min (64 atoms, 12 k-points, 6 steps) on 16 vCPUs (Intel Xeon), summing to 17 min.", "r²SCAN+rVV10 single point with band energies, 3 runs (cell with vacuum): from 84 s (40 atoms, 16 k-points, bands at 20 k-points) to 3.2 min (48 atoms, 15 k-points, bands at 22 k-points) on 16 vCPUs (Intel Xeon), summing to 7.7 min.", "r²SCAN+rVV10 single point with band energies, 2 runs (8 atoms, bands at 1 k-point): 15 s (75 k-points) and 20 s (5×5×5 k-mesh) on 4 vCPUs (Intel Xeon).", "HSE06 single point with band energies (8 atoms, 75 k-points, bands at 1 k-point): 29 s on 16 vCPUs (Intel Xeon).", "HSE06 single point, 3 runs (cell with vacuum): from 2.5 min (24 atoms, 9 k-points) to 6.4 min (48 atoms, 6 k-points) on 16 vCPUs (Intel Xeon), summing to 12 min.", "Together these used 25 vCPU-hours.", "These runs were for 6 cuts of its faces together."]}}